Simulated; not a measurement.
{"formula": "Co4Nb2O9", "space_group": "P-3c1", "property": "magnetic ground state among collinear orders", "method": {"name": "r²SCAN+U (U = 2.3 eV on Co)", "program": "dft", "known_error": "On oxides and halides with a U in our tests, it told rightly whether a magnet has a net moment or is an antiferromagnet in 158 of 184, missed measured ordered moments by 0.3 μB on average, and gave an order to 10 of 11 that really have none. Its competing phases and elements may have used one too. Put on one zero, their energies agreed within 0.13 meV per atom in nine of ten, but about one magnetic run in fifty ended in another state."}, "notes": ["The moments are spins alone, and a site's is that within a sphere whose radius is about 0.4 of its atom's shortest bond.", "A label such as Co1 counts that element's sites, in the structure's order.", "In our tests on oxides, the gap in r²SCAN with a U missed measured ones by 0.5 eV on average, and was about as often too wide as too narrow."], "caution": "Some of these results are doubtful; see the notes after them.", "structure": {"cell": {"a": 5.183, "c": 14.096}, "sites": [["Co", "4d", "1/3", "2/3", 0.0158], ["Co", "4d", "1/3", "2/3", 0.3056], ["Nb", "4c", 0, 0, 0.1415], ["O", "6f", 0.2874, 0, 0.25], ["O", "12g", 0.023, 0.3421, 0.9158]], "relaxed_in": "r²SCAN+U (U = 2.3 eV on Co)", "starting_structure": "a measured one from the Crystallography Open Database"}, "values": {"magnetic_order": "antiferromagnetic", "kind_of_order_is_decided_in_this_method": true, "net_moment_μB_per_formula_unit": 0.0, "site_moments_μB": {"Co1": [2.59, -2.59], "Co2": [2.56, -2.56]}, "list_of_orders": [{"order": "the ground state's order (spins opposed in none of the Co1–Co2 pairs at 2.96 Å, all of the Co1–Co1 pairs at 3.03 Å, all of the Co2–Co2 pairs at 3.38 Å and none of the Co1–Co1 pairs at 7.05 Å)", "energy_meV_per_magnetic_atom": -4.3}, {"order": "spins opposed in 1/4 of the Co1–Co2 pairs at 2.96 Å, half of the Co1–Co1 pairs at 3.03 Å, all of the Co2–Co2 pairs at 3.38 Å and half of the Co1–Co1 pairs at 7.05 Å", "energy_meV_per_magnetic_atom": -3.6}, {"order": "spins opposed in none of the Co1–Co2 pairs at 2.96 Å, none of the Co1–Co1 pairs at 3.03 Å, all of the Co2–Co2 pairs at 3.38 Å and all of the Co1–Co1 pairs at 7.05 Å", "energy_meV_per_magnetic_atom": -3.2}, {"order": "spins opposed in all of the Co1–Co2 pairs at 2.96 Å, none of the Co1–Co1 pairs at 3.03 Å, all of the Co2–Co2 pairs at 3.38 Å and all of the Co1–Co1 pairs at 7.05 Å", "energy_meV_per_magnetic_atom": -2.3}, {"order": "parallel spins", "energy_meV_per_magnetic_atom": 0}]}, "measured": ["The measured magnetic order is antiferromagnetic, in ferromagnetic chains along c, coupled antiferromagnetically, at 5 K, by neutron diffraction, on a single crystal (Ding et al., arXiv:2002.10599, 2020).", "The measured ordered moment of its Co atoms is 2.82 μB, at 5 K, by neutron diffraction, on a single crystal (Ding et al., arXiv:2002.10599, 2020).", "Another published value of the ordered moment of its Co atoms is 2.52 μB, the larger of two Co sites' moments, at 5 K, by neutron diffraction, on a powder (Deng et al., arXiv:1705.04017, 2017).", "A real order can be non-collinear, or repeat over a longer distance than any of the few arrangements that are calculated.", "An ordered moment that is measured by neutrons includes the orbital part, and in an antiferromagnet is lowered by zero-point fluctuations of the spins, while a calculated one is the spin within a sphere."], "ground_state": {"method": "r²SCAN+U", "program": "dft", "energy_above_hull_meV_per_atom": 1}, "notes_on_the_results": {"notes": ["By their coarse meshes of k-points, the list's energies can be several meV off.", "Spins are parallel out to 2.96 Å, and opposed in all of the Co1–Co1 pairs at 3.03 Å and in all of the Co2–Co2 pairs at 3.38 Å. The spins form alternating (100) layers, 1.5 to 3.0 Å apart.", "This is the lowest state found from 53 collinear starts. The list's distances and energies, per Co, are from rougher runs with fewer k-points, on the structure relaxed from parallel spins. With the full k-points, and relaxed only where that promised a gain, this state lies 4.3 meV per Co below parallel spins. Relaxing this order promised next to no gain, so its structure is the one to which the parallel start relaxed. The list leaves out further states, from −2.9 up.", "The electrons with a U may settle in several states, and this is the lowest that a search found in this cell."]}}